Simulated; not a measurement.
{"formula": "Y2Pt", "space_group": "C2/m", "property": "electric field gradients and quadrupole couplings", "method": {"name": "r²SCAN", "program": "dft", "known_error": "These runs use the DFT code's usual PAW data, as the ground state did."}, "notes": ["The gradients are for atoms at rest. Vzz is the tensor's principal value of largest size. A site's number counts its element's sites in the structure's order.", "Spin–orbit coupling is left out, which can move the gradients at and beside Pt. In our tests it moved some heavy elements' by next to nothing, and Bi's in Bi₂Se₃ by over half.", "We haven't compared a gradient at Pt with measurement, so the known error doesn't cover it.", "The gradients are those of the magnetic state, whose order, uneven filling of the orbitals or slight distortion can give a site a gradient or an asymmetry that the structure's symmetry forbids. Where it makes a site's atoms differ, the largest is given."], "caution": "Some of these results are doubtful; see the notes after them.", "values": {"sites": {"Y1": {"Vzz_1e21_V_per_m2": -2.21, "asymmetry": 0.39}, "Y2": {"Vzz_1e21_V_per_m2": 2.38, "asymmetry": 0.71}, "Pt": {"Vzz_1e21_V_per_m2": -24.5, "asymmetry": 0.11, "Vzz_axis": "at 46° to its shortest bond (to Y)"}}}, "structure": {"cell": {"a": 12.502, "b": 3.779, "c": 8.124, "beta": 124.67}, "sites": [["Y", "4i", 0.0863, 0, 0.3876], ["Y", "4i", 0.3354, 0, 0.9257], ["Pt", "4i", 0.3687, 0, 0.3061]], "relaxed_in": "r²SCAN", "starting_structure": "a calculated one from the Alexandria database"}, "ground_state": {"method": "r²SCAN", "program": "dft", "energy_above_hull_meV_per_atom": 44, "magnetic_order": "antiferromagnetic", "kind_of_order_is_decided_in_this_method": false}, "notes_on_the_results": {"notes": ["By Löwdin's projections in the DFT code, Pt's d orbitals hold 9.01 electrons, and dxy + dx²−y² − (dxz + dyz)/2 − dz² is +0.02, with z along the axis of Vzz. These counts move charge from anions to cations, so they compare only between sites with like neighbours, and to about 0.03 electron. A positive imbalance makes Vzz more positive, but uneven p orbitals, which aren't counted, often outweigh it.", "The gradient at Pt is what is left of large parts that cancel.", "At Y1 and Y2, a coarser mesh of k-points may change the gradient by up to a quarter, or by 0.04 × 10²¹ V/m² where it is small.", "The remaining notes are on the crystal's structure and ground state.", "The crystal lies 44 meV per atom above another structure of this formula, one from the Materials Project in space group Pnma.", "The magnetic order is undecided, since the lowest states are too close to rank with confidence. Only some starts reach its moments, and DFT often gives such a metal moments that the real one lacks, so this one's may not be real."]}, "run_times": {"this_property": ["r²SCAN single point with electric field gradients (12 atoms, 640 k-points, spin-polarised): 68 s on 16 vCPUs (Intel Xeon).", "r²SCAN single point with electric field gradients on a coarser k-mesh as a check (12 atoms, 324 k-points, spin-polarised): 1.8 min on 16 vCPUs (Intel Xeon).", "r²SCAN single point (12 atoms, 324 k-points, spin-polarised): 98 s on 16 vCPUs (Intel Xeon).", "Together these used 73 vCPU-minutes."]}}